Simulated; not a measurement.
{"formula": "Pd2MnIn", "space_group": "Fm-3m", "property": "orbital make-up of the electronic states", "method": {"name": "r²SCAN, with Löwdin's projections of the states", "program": "our DFT code", "known_error": "In our tests on 61 crystals, our DFT code and VASP agreed within 0.05 eV on a centre and 1 point on a share nine times in ten, but another choice of orbitals often changes a share by 10 to 60% of itself, and typically moves a centre by 0.1 eV, or by 0.3 for an early metal's d and 0.7 for a metal's p."}, "notes": ["Our DFT code projects the states on free atoms' orbitals, made orthogonal by Löwdin's method, and our own script averages over energy, so counts and shares are approximate.", "A shell's centre is the mean energy of the middle 80% of its filled states, over all its element's atoms, and its marks are the means around their 10% and 90% points. Its count includes its share of the bonds, so a formally empty shell has one too.", "Energies are from the Fermi level, and states are counted down to −12 eV, or −17 for In 5s and In 5p. A shell may have gaps between its marks, so its centre is a mean and needn't be a level. Weight in a distant band can pull a mark far out, and the centre too.", "Densities of states are of both spins, and are converged to about 5%, except beside narrow peaks and in dips. Those at the Fermi level are averaged over about 0.1 eV, so beside a steep edge they take in its tail.", "The rest of the states lies in shells that aren't named, such as most elements' outer s, or in no orbital, as between the atoms. Most metals' empty p shells aren't projected on, so their neighbours' counts and shares take in part of that weight.", "These states are calculated without spin–orbit coupling, which would split In 5p.", "The remaining notes are on the crystal's structure and ground state.", "r²SCAN can give a metal moments that are too large, or that the real one lacks, and can choose the wrong order."], "values": {"filled_shells": {"Pd 4d": {"electrons_per_atom": 9.4, "centre_eV": -3.31, "lower_mark_eV": -4.8, "upper_mark_eV": -1.9}, "Mn 3d": {"electrons_per_atom": 5.4, "centre_eV": -3.4, "lower_mark_eV": -4.8, "upper_mark_eV": -1.8}, "In 5s": {"electrons_per_atom": 1.2, "centre_eV": -6.47, "lower_mark_eV": -8.2, "upper_mark_eV": -1.9}, "In 5p": {"electrons_per_atom": 2.4, "centre_eV": -3.4, "lower_mark_eV": -5.9, "upper_mark_eV": -0.4}}, "states_at_the_fermi_level_per_eV_per_atom": 0.41, "mean_states_per_eV_per_atom_in_ranges_from_the_fermi_level": {"−1.5 to 0 eV": 0.35, "−0.3 to 0 eV": 0.43, "0 to 0.3 eV": 0.4, "0 to 1.5 eV": 0.4}, "shares_at_the_fermi_level_percent": {"In 5p": 33, "Pd 4d": 29, "Mn 3d": 18, "In 5s": 5, "the rest": 16}, "states_at_the_fermi_level_per_eV_per_atom_of_its_element": {"Pd 4d": 0.23, "Mn 3d": 0.29, "In 5s": 0.074, "In 5p": 0.53}}, "structure": {"cell": {"a": 6.376}, "sites": [["Pd", "8c", 0.25, 0.25, 0.25], ["Mn", "4a", 0, 0, 0], ["In", "4b", 0.5, 0.5, 0.5]], "relaxed_in": "r²SCAN", "starting_structure": "a calculated one from the Materials Project"}, "ground_state": {"method": "r²SCAN", "program": "our DFT code", "energy_above_hull_meV_per_atom": 0, "magnetic_order": "ferromagnetic"}, "notes_on_the_results": {"notes": ["Within 1.5 eV of the Fermi level the density of states, per eV and atom and averaged over about 0.1 eV, is highest (0.59) at −0.60 eV. Within 1.5 eV of the Fermi level it is lowest (0.18) at −1.00 eV."]}, "run_times": {"this_property": ["Our DFT code, r²SCAN single point with density of states (4 atoms, 10×10×10 k-mesh, 18×18×18 k-mesh for the density of states, spin-polarised): 16 s on 4 vCPUs (AMD EPYC)."]}}